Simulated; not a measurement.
{"formula": "PbS2", "space_group": "I4/mcm", "property": "Seebeck coefficient against doping and temperature", "of": {"carriers": "holes"}, "method": {"name": "Boltzmann equation at a constant relaxation time, on r²SCAN's bands with spin–orbit coupling", "program": "The DFT code and BoltzTraP2 26.3.1", "known_error": "In our tests on six undoped semimetals at 300 K, it had the wrong sign in four, and missed the measured coefficients by 9 to 177 μV/K. In later tests with the DFT code on ScAs and WSi₂, whose bands overlap by over 1 eV, it had the right signs, and missed their small coefficients by up to 7 μV/K. In our tests on 18 doped crystals with gaps under 1 eV in r²SCAN, it missed 76 measured coefficients by 24 μV/K in the median, and nine in ten by under 100."}, "notes": ["BoltzTraP2 interpolated the bands from 242 k-points that symmetry leaves distinct, and misses further points near the edges by about 2 meV.", "Each mass is that of one parabolic band with as many holes and the same conductivity or Seebeck coefficient. Those are of the holes alone, and count the undoped crystal's own among them.", "The values without an axis are for grains of all orientations side by side.", "While one sign of carrier conducts, the coefficient depends on how the relaxation time changes with energy, and not on its length. The second set of values has scattering in proportion to the density of states, which in doped crystals missed measurements by more, nearly always falling short, and sometimes had the wrong sign.", "Doping only moves the Fermi level in the static crystal's bands, which is crude at 10²¹ per cm³. Phonon drag and polarons are left out, and whether the crystal can be so doped or so heated isn't calculated.", "The remaining notes are on the crystal's structure and ground state.", "Without spin–orbit coupling, the gap in r²SCAN of a compound of Pb, Bi or Po can be far wider than the real one, as it is in PbTe and Bi₂Te₃.", "With spin–orbit coupling a gap in r²SCAN is usually too narrow, so it needn't be nearer the real one than the gap without."], "caution": "Some of these results are doubtful; see the notes after them.", "structure": {"cell": {"a": 6.153, "c": 7.552}, "sites": [["Pb", "4a", 0, 0, 0.25], ["S", "8h", 0.1194, 0.6194, 0]], "relaxed_in": "r²SCAN", "starting_structure": "a calculated one from the Materials Project"}, "values": {"net_doping_per_cm3": [1e+18, 1e+19, 1e+20, 1e+21], "seebeck_coefficient_microvolt_per_K": {"300 K": [15, 100, 25, null], "600 K": [-33, 68, 74, null], "900 K": [-38, 13, 128, null]}, "seebeck_coefficient_with_scattering_by_density_of_states_microvolt_per_K": {"300 K": [108, 67, -9, null], "600 K": [78, 84, -7, null], "900 K": [60, 66, 13, null]}, "seebeck_coefficient_by_axis_microvolt_per_K": {"a": {"300 K": [-11, 99, 32, null], "600 K": [-58, 53, 94, null], "900 K": [-52, 4, 156, null]}, "c": {"300 K": [53, 103, 16, null], "600 K": [6, 89, 44, null], "900 K": [-16, 28, 81, null]}}, "conductivity_over_relaxation_time_1e18_per_ohm_m_s": {"300 K": [0.49, 1.5, 10, null], "600 K": [1.8, 2.1, 9.6, null], "900 K": [3.6, 3.6, 8.8, null]}, "conductivity_over_relaxation_time_by_axis_1e18_per_ohm_m_s": {"a": {"300 K": [0.45, 1.3, 8.8, null], "600 K": [1.6, 1.8, 8.6, null], "900 K": [3.3, 3.3, 8.3, null]}, "c": {"300 K": [0.59, 2.0, 13, null], "600 K": [2.1, 2.6, 12, null], "900 K": [4.0, 4.2, 9.8, null]}}, "undoped_seebeck_coefficient_microvolt_per_K": {"300 K": -48, "600 K": -47, "900 K": -44}, "undoped_seebeck_coefficient_with_scattering_by_density_of_states_microvolt_per_K": {"300 K": 94, "600 K": 75, "900 K": 59}, "undoped_seebeck_coefficient_by_axis_microvolt_per_K": {"a": {"300 K": -76, "600 K": -72, "900 K": -58}, "c": {"300 K": -4, "600 K": -7, "900 K": -21}}, "undoped_conductivity_over_relaxation_time_1e18_per_ohm_m_s": {"300 K": 0.48, "600 K": 1.8, "900 K": 3.6}, "undoped_conductivity_over_relaxation_time_by_axis_1e18_per_ohm_m_s": {"a": {"300 K": 0.45, "600 K": 1.6, "900 K": 3.3}, "c": {"300 K": 0.55, "600 K": 2.1, "900 K": 4.0}}, "undoped_carriers_of_each_sign_per_cm3": {"300 K": 1.6e+18, "600 K": 6.6e+18, "900 K": 1.5e+19}, "fermi_level_below_the_valence_band_top_eV": {"300 K": [0.01, 0.09, 0.36, null], "600 K": [0.03, 0.08, 0.33, null], "900 K": [0.05, 0.08, 0.28, null]}, "conductivity_mass_in_electron_masses": {"300 K": [0.18, 0.19, 0.27, null], "600 K": [0.2, 0.21, 0.29, null], "900 K": [0.24, 0.25, 0.33, null]}, "seebeck_mass_in_electron_masses": {"300 K": [0.18, 0.18, 0.18, null], "600 K": [0.18, 0.19, 0.27, null], "900 K": [0.23, 0.23, 0.38, null]}, "highest_power_factor_over_relaxation_time_1e10_W_per_m_K2_s": {"300 K": 7.1, "600 K": 26, "900 K": 56}, "doping_at_that_power_factor_per_cm3": {"300 K": 3e+20, "600 K": 4e+20, "900 K": 6e+20}, "seebeck_coefficient_at_that_power_factor_microvolt_per_K": {"300 K": 61, "600 K": 104, "900 K": 136}, "with_a_coefficient_of_at_least_100_microvolt_per_K": {"highest_power_factor_over_relaxation_time_1e10_W_per_m_K2_s": {"300 K": 1.5}, "doping_at_that_power_factor_per_cm3": {"300 K": 1e+19}, "seebeck_coefficient_at_that_power_factor_microvolt_per_K": {"300 K": 100}}, "gap_of_these_bands_eV": 0.04}, "ground_state": {"method": "r²SCAN", "program": "dft", "energy_above_hull_meV_per_atom": 45, "magnetic_order": "none"}, "notes_on_the_results": {"notes": ["The undoped crystal's own electrons and holes change the coefficient by 10 μV/K or more up to 10¹⁸ per cm³ at 300 K, up to 10¹⁹ at 600 K and up to 10¹⁹ at 900 K, and the second set's often at heavier doping and lower temperature too. Those values, of which some even have their sign reversed, hang on the gap, and on giving electrons and holes the same relaxation time. r²SCAN usually makes a gap too narrow. HSE06 gives these bands a gap of 0.25 eV.", "The bands have a gap of 0.04 eV, against a gap of 0.28 eV without spin–orbit coupling. A narrow gap or an overlap can change much with the method, and these results with it.", "Within 0.3 eV of their top, the valence bands have maxima at the zone-boundary point k = (0, 0, 1) (one valley). Here k is in the reciprocal axes of the conventional cell. Valleys with a barrier of under 15 meV between them count as one.", "The undoped values hang on the gap, and the coefficient above all on the assumption that electrons and holes have the same relaxation time. At 300, 600 and 900 K the two sets disagree even in its sign, so the bands alone don't settle it.", "A null Seebeck coefficient at one doping is where the Fermi level would lie over 0.5 eV beyond the gap, which wasn't calculated.", "The highest power factor is sought among the dopings of 10¹⁷ to 10²¹ per cm³ that give the coefficient the carriers' own sign, and leave the Fermi level within 0.5 eV of the gap. At 300, 600 and 900 K it is still rising at one of those limits. At 300 K its coefficient is under 100 μV/K in size, so the carriers' own conduction of heat would leave a poor thermoelectric."]}, "run_times": {"this_property": ["r²SCAN+SOC single point with band energies, 3 runs (6 atoms, 5×5×5 k-mesh): from 7 s (bands at 40 k-points) to 12 s (bands at 148 k-points) on 16 vCPUs (AMD EPYC), summing to 26 s.", "r²SCAN+SOC single point with band energies (6 atoms, 5×5×5 k-mesh, bands at 27 k-points): 11 s on 4 vCPUs (AMD EPYC).", "BoltzTraP2, band interpolation and Boltzmann transport (6 atoms, 5 bands, 242 irreducible k-points): 12 s on 4 vCPUs (AMD EPYC).", "BoltzTraP2, band interpolation and search for valleys (6 atoms, 5 bands, 242 irreducible k-points): 8 s on 4 vCPUs (AMD EPYC).", "Together these used 9.0 vCPU-minutes."]}}